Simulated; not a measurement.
{"formula": "La2TeO6", "space_group": "P2_12_12_1", "property": "Seebeck coefficient against doping and temperature", "of": {"carriers": "holes"}, "method": {"name": "Boltzmann equation at a constant relaxation time, on HSE06's bands with spin–orbit coupling, as our own script fitted them to its levels and r²SCAN's", "program": "The DFT code and BoltzTraP2 26.3.1", "known_error": "In our only tests with gaps over 1 eV in r²SCAN, on three oxides and TiCoSb, whose gaps reach 2.2 eV, it fell short of all 14 measured coefficients, typically by a third. Our checks add no k-points between the lines that a note describes, so a value can occasionally be off by several times what they show, above all where many bands cross near an edge, as in a supercell."}, "notes": ["Each mass is that of one parabolic band with as many holes and the same conductivity or Seebeck coefficient.", "The values without an axis are for grains of all orientations side by side.", "While one sign of carrier conducts, the coefficient depends on how the relaxation time changes with energy, and not on its length. The second set of values has scattering in proportion to the density of states, which in doped crystals missed measurements by more, nearly always falling short, and sometimes had the wrong sign.", "Doping only moves the Fermi level in the static crystal's bands, which is crude at 10²¹ per cm³. Phonon drag and polarons are left out, and whether the crystal can be so doped or so heated isn't calculated.", "The remaining notes are on the crystal's structure and ground state.", "The gap in r²SCAN is typically 20 to 30% too narrow, by our tests."], "caution": "Some of these results are doubtful; see the notes after them.", "values": {"net_doping_per_cm3": [1e+18, 1e+19, 1e+20, 1e+21], "seebeck_coefficient_microvolt_per_K": {"300 K": [764, 566, 367, 165], "600 K": [802, 603, 404, 203], "900 K": [831, 633, 434, 235]}, "seebeck_coefficient_with_scattering_by_density_of_states_microvolt_per_K": {"300 K": [754, 555, 358, 164], "600 K": [800, 602, 403, 203], "900 K": [830, 632, 433, 234]}, "seebeck_coefficient_by_axis_microvolt_per_K": {"a": {"300 K": [764, 565, 367, 165], "600 K": [808, 610, 411, 211], "900 K": [841, 642, 444, 245]}, "b": {"300 K": [771, 572, 374, 172], "600 K": [803, 605, 406, 204], "900 K": [830, 631, 433, 233]}, "c": {"300 K": [758, 559, 360, 157], "600 K": [791, 592, 393, 191], "900 K": [819, 620, 422, 222]}}, "conductivity_over_relaxation_time_1e18_per_ohm_m_s": {"300 K": [0.003, 0.03, 0.29, 2.7], "600 K": [0.0019, 0.019, 0.19, 1.7], "900 K": [0.0014, 0.014, 0.14, 1.3]}, "conductivity_over_relaxation_time_by_axis_1e18_per_ohm_m_s": {"a": {"300 K": [0.0033, 0.033, 0.32, 2.9], "600 K": [0.0021, 0.021, 0.21, 2.0], "900 K": [0.0016, 0.016, 0.16, 1.5]}, "b": {"300 K": [0.0032, 0.032, 0.32, 2.9], "600 K": [0.0021, 0.021, 0.21, 1.9], "900 K": [0.0015, 0.015, 0.15, 1.4]}, "c": {"300 K": [0.0025, 0.025, 0.25, 2.2], "600 K": [0.0015, 0.015, 0.15, 1.3], "900 K": [0.001, 0.01, 0.1, 0.92]}}, "fermi_level_below_the_valence_band_top_eV": {"300 K": [-0.18, -0.12, -0.06, 0.01], "600 K": [-0.41, -0.29, -0.17, -0.04], "900 K": [-0.65, -0.47, -0.29, -0.1]}, "conductivity_mass_in_electron_masses": {"300 K": [9.5, 9.5, 9.6, 11], "600 K": [15, 15, 15, 16], "900 K": [21, 21, 21, 22]}, "seebeck_mass_in_electron_masses": {"300 K": [8.2, 8.1, 8.1, 7.1], "600 K": [5.4, 5.4, 5.4, 4.9], "900 K": [4.6, 4.6, 4.5, 4.3]}, "highest_power_factor_over_relaxation_time_1e10_W_per_m_K2_s": {"300 K": 7.5, "600 K": 7.2, "900 K": 7.0}, "doping_at_that_power_factor_per_cm3": {"300 K": 7e+20, "600 K": 1e+21, "900 K": 1e+21}, "seebeck_coefficient_at_that_power_factor_microvolt_per_K": {"300 K": 193, "600 K": 203, "900 K": 235}, "gap_of_these_bands_eV": 5.01}, "structure": {"cell": {"a": 5.527, "b": 9.481, "c": 10.396}, "sites": [["La", "4a", 0.0266, 0.1049, 0.4555], ["La", "4a", 0.0283, 0.2179, 0.8588], ["Te", "4a", 0.0407, 0.496, 0.3603], ["O", "4a", 0.0671, 0.8535, 0.0202], ["O", "4a", 0.1678, 0.9462, 0.2788], ["O", "4a", 0.176, 0.6341, 0.2472], ["O", "4a", 0.2018, 0.6371, 0.8252], ["O", "4a", 0.2157, 0.1115, 0.064], ["O", "4a", 0.2469, 0.5843, 0.491]], "relaxed_in": "r²SCAN", "starting_structure": "a calculated one from the Materials Project"}, "ground_state": {"method": "r²SCAN", "program": "dft", "energy_above_hull_meV_per_atom": 0, "magnetic_order": "none"}, "notes_on_the_results": {"notes": ["The holes are so heavy that they may hop rather than move in bands, which the calculation assumes.", "The bands are r²SCAN's, corrected by a fit to HSE06's own levels at 36 k-points. Near the edges the fit misses a point that is left out of it by about 2 meV, on average.", "The bands have a gap of 5.01 eV, against a gap of 3.88 eV in r²SCAN with spin–orbit coupling. HSE06 places f bands only roughly, so these results would be unreliable if the narrow f bands of La lay near a band edge, which this calculation doesn't tell.", "Within 0.3 eV of their top, the valence bands have maxima at a point near k = (0.26, 0.21, 0) (2 valleys, in one spin–orbit branch), at the zone-boundary point k = (0, 0.5, 0.5) (one valley, shared by 3 bands of one spin, 0.01 eV lower), at a point near k = (0.28, 0, 0) (2 valleys, in one spin–orbit branch, 0.01 eV lower), at the zone-boundary point k = (0.5, 0, 0) (one valley, 0.06 eV lower) and further off at other points. Here k is in the reciprocal axes of the conventional cell. Valleys with a barrier of under 15 meV between them count as one. Where the coupling parts the spins, a valley that is named for a point may lie beside it. Where two bands cross, the interpolation can make the crossing look like a valley.", "The sums count the calculated bands' states within 1.2 eV of the band edges, with BoltzTraP2's limit on the Fermi function's argument (fd._FD_XMAX) set to 60. For the second set, our script finds the mean squared velocity at each energy in bins of 0.005 meV, on up to eight randomly shifted k-meshes.", "BoltzTraP2 interpolated the bands from 221 k-points that symmetry leaves distinct, and misses further points near the edges by about 1 meV. The crystal's lattice planes lie up to 10.4 Å apart, so each k-point near a band edge was put on a line of 12 across the zone, at right angles to those planes. As a check, the sums were repeated with lines of half as many, and with a Fourier series that is smoother from one line to the next, each time with other random shifts. That changes the given tables of Seebeck coefficients and conductivities by 4% or less, with a coefficient's size taken as at least 86 μV/K and at most 500.", "The highest power factor is sought among the dopings of 10¹⁷ to 10²¹ per cm³ that give the coefficient the carriers' own sign, and leave the Fermi level within 0.5 eV of the gap. At 600 and 900 K it is still rising at one of those limits.", "The remaining notes are on the crystal's structure and ground state.", "Learned potentials relaxed some other structures of this formula and put them higher, and DFT didn't calculate them, so one may still be lower."]}, "run_times": {"this_property": ["r²SCAN+SOC single point with band energies, 7 runs (36 atoms, 24 k-points): from 54 s (bands at 5 k-points) to 1.8 min (bands at 34 k-points) on 16 vCPUs, summing to 9.2 min.", "Gaussian-process model of a hybrid's correction to the bands, 3 runs: 1 to 2 s each on 4 vCPUs (Intel Xeon), summing to 4 s.", "HSE06+SOC single point with band energies, 5 runs (36 atoms, 12 k-points, bands at 6 k-points, light settings): 13 to 19 min each on 8 vCPUs, summing to 80 min.", "r²SCAN+SOC single point with band energies, 4 runs (36 atoms, 24 k-points): from 3.8 min (bands at 40 k-points) to 12 min (bands at 41 k-points) on 16 vCPUs (Intel Xeon), summing to 33 min.", "BoltzTraP2, band interpolation and Boltzmann transport, 3 runs (36 atoms, 64 bands): from 45 s (133 irreducible k-points) to 49 s (221 irreducible k-points) on 4 vCPUs (AMD EPYC), summing to 2.3 min.", "BoltzTraP2, band interpolation and search for valleys (36 atoms, 64 bands, 65 irreducible k-points): 3 s on 4 vCPUs (AMD EPYC).", "Together these used 22 vCPU-hours."]}}